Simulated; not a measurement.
{"material": "amorphous Sb₄₄Te₅₆", "family": "selector and phase-change alloys", "design": {"base": "Sb", "second": "Te", "second_percent": 56, "third": null, "third_percent": 0, "fourth": null, "fourth_percent": 0}, "nominal_atomic_percent": {"Sb": 44.0, "Te": 56.0}, "method": "One cell of this glass, which learned potentials quenched from the melt and DFT then relaxed. One cell's values scatter about the glass's. The melts were cooled under a load, which was chosen to bring six trial glasses near their measured densities. So fast a quench leaves more disorder than a real glass has, and the composition may really crystallise or unmix. VASP then calculated the cells in r²SCAN+rVV10 at one k-point, without spin. A cell counts as relaxed if no force is over 0.15 eV/Å. A learned potential proposes how the ions follow a strain or a field, and directions in which it slides are pinned. That can leave one cell's modulus a fifth too high. The moduli are Voigt's averages, an upper bound. Neighbours are counted within 0.4 Å of the sum of their covalent radii but not across four-membered rings, and their means are over the atoms. The mean bond length averages each kind of bond's median. The formation energy is from the elements' crystals and molecules, whose runs had their own cutoff and k-meshes, with no correction. The electrons' responses are plain r²SCAN's. The spectrum is of independent electrons on a finer mesh, with the empty bands raised by HSE06's shift. Tauc's line is fitted where α is 100,000 to 400,000 per cm. The index is at 1550 nm, from that spectrum alone. The index leaves out the defects' absorption, below the Tauc gap or under 0.25 eV in r²SCAN. A nearly gapless cell's index can be a fifth from the others'.", "check_against_measurements": {"summary": "Against measurements on chalcogenide films and glasses, this method's mean error, and its root-mean-square error in a change, were: density 3% low and 4% (32 cases, and 1 with no value); Young's modulus 14% low and 20% (32 cases); index 7% high and 11% (18 cases); dielectric constant κ 4% high and 24% (8 cases, and 2 with no value); Tauc gap 22% low and 29% (27 cases). Over amorphous materials of all sorts, they were 1% high and 2% for 50 bond lengths, and 1% high and 13% for 53 coordination numbers. Between like materials the Tauc gap did no better than predicting no change. There were too few cases to judge dielectric constant κ. No formation energy or thermal conductivity was compared.", "properties": {"density": {"bar": "met", "least_change_taken_as_resolved": "10%"}, "Young's modulus": {"bar": "missed, with an error in a change of 20%, against a bar of 13% and 44% for predicting no change", "least_change_taken_as_resolved": "22%"}, "refractive index": {"bar": "missed, with an error in a change of 11%, against a bar of 3.5% and 22% for predicting no change", "least_change_taken_as_resolved": "13%"}, "mean bond length": {"bar": "missed, with an error in a change of 2.7% among films, against a bar of 2% and 22% for predicting no change", "least_change_taken_as_resolved": "4%"}, "mean coordination number": {"bar": "missed, with an error in a change of 13% (15% among films), against a bar of 10% and 69% for predicting no change", "least_change_taken_as_resolved": "17%"}}, "failed": {"Tauc gap, between like materials": "an error in a change of 29%, against a bar of 9% and 24% for predicting no change"}}, "atoms_in_the_cell": {"Sb": 44, "Te": 56}, "density_g_per_cm3": 5.85, "youngs_modulus_gpa": 22.111, "mean_coordination": 2.64, "mean_bond_length_angstrom": 2.911, "formation_energy_ev_per_atom": 0.009, "refractive_index": 5.439, "tauc_gap_ev": 0.612, "bulk_modulus_gpa": 18.378, "shear_modulus_gpa": 8.507, "electronic_dielectric_constant": 22.411, "hse06_gap_between_levels_at_gamma_ev": 0.786, "failures": [], "structure_from_the_learned_potential": {"cubic_cell_side_angstrom": 15.014, "positions_angstrom": {"Sb": [[11.127, 9.59, 4.529], [3.442, 3.266, 6.188], [13.891, 6.623, 4.052], [1.065, 8.661, 5.363], [3.946, 4.657, 14.365], [7.902, 7.1, 14.183], [6.863, 10.452, 12.631], [0.01, 13.403, 5.062], [10.9, 14.713, 13.199], [9.17, 3.046, 7.082], [2.243, 6.437, 8.49], [9.807, 13.211, 6.047], [13.028, 3.279, 14.577], [9.405, 10.681, 11.238], [1.733, 1.366, 12.978], [12.503, 7.488, 0.652], [0.555, 3.313, 11.105], [2.275, 4.611, 3.799], [12.586, 7.551, 10.906], [7.764, 11.544, 8.951], [3.623, 7.955, 13.427], [8.71, 7.322, 6.767], [12.191, 11.78, 0.002], [1.208, 13.167, 1.279], [0.941, 9.585, 10.733], [11.786, 3.952, 6.284], [14.793, 8.746, 14.367], [2.696, 10.501, 6.929], [8.27, 10.79, 1.788], [4.677, 5.72, 7.064], [11.083, 3.644, 10.715], [0.846, 2.377, 2.401], [8.804, 3.011, 14.45], [3.127, 1.423, 9.129], [6.431, 6.349, 2.852], [15.012, 12.686, 11.801], [3.63, 14.849, 4.246], [5.997, 4.766, 9.621], [6.431, 14.519, 13.509], [5.526, 9.896, 5.414], [8.766, 14.572, 1.965], [6.594, 0.44, 7.036], [3.364, 8.949, 9.303], [13.151, 11.763, 8.002]], "Te": [[0.104, 4.869, 5.85], [0.364, 1.947, 8.675], [3.88, 7.318, 4.768], [14.321, 14.168, 14.117], [8.882, 1.347, 12.029], [6.982, 4.708, 12.974], [13.82, 10.545, 5.235], [1.358, 6.797, 1.327], [5.853, 7.987, 11.551], [11.35, 1.753, 8.617], [8.913, 5.266, 8.872], [10.452, 9.361, 14.939], [13.957, 14.228, 2.577], [13.855, 8.796, 8.685], [12.913, 5.266, 9.29], [2.087, 9.184, 2.691], [6.4, 2.014, 9.506], [4.409, 2.287, 12.896], [4.939, 12.687, 0.089], [8.731, 12.897, 14.178], [0.563, 7.063, 11.974], [10.464, 12.155, 2.987], [6.812, 1.379, 0.73], [4.025, 14.276, 7.476], [2.668, 14.411, 11.147], [9.651, 7.989, 10.596], [10.334, 10.383, 7.118], [5.694, 2.238, 4.896], [7.475, 5.138, 5.378], [3.169, 4.816, 10.655], [11.099, 1.041, 0.726], [13.314, 4.361, 2.438], [1.068, 4.018, 14.75], [9.187, 14.009, 8.8], [11.457, 2.584, 3.776], [2.69, 10.563, 13.201], [2.953, 0.602, 1.437], [11.596, 5.552, 13.645], [8.856, 5.666, 1.51], [14.159, 10.549, 1.649], [11.205, 6.551, 5.007], [9.05, 0.814, 4.58], [1.213, 1.063, 5.188], [12.597, 14.279, 6.446], [4.781, 4.031, 1.996], [7.997, 8.895, 3.982], [1.005, 12.428, 8.183], [5.741, 12.305, 10.838], [2.57, 12.192, 3.85], [13.134, 10.522, 12.616], [6.301, 8.649, 7.854], [12.894, 13.675, 10.296], [6.211, 12.857, 2.706], [12.964, 1.889, 12.035], [5.649, 8.289, 0.564], [6.826, 12.563, 5.785]]}}, "structure_relaxed_by_dft": {"cubic_cell_side_angstrom": 15.253, "positions_angstrom": {"Sb": [[11.548, 9.808, 4.582], [3.346, 3.153, 6.329], [14.098, 6.506, 4.233], [1.398, 8.485, 5.608], [3.711, 4.762, 14.74], [8.097, 7.138, 14.122], [7.164, 10.8, 12.839], [0.034, 13.341, 5.141], [11.115, 15.07, 13.327], [9.086, 3.18, 7.16], [2.056, 6.376, 8.669], [10.111, 13.5, 6.115], [12.964, 3.347, 14.681], [9.802, 10.991, 11.597], [1.664, 1.461, 13.247], [13.703, 7.797, 0.821], [0.543, 3.413, 11.297], [2.115, 4.505, 4.042], [12.821, 7.673, 11.25], [8.226, 11.817, 9.283], [4.087, 8.228, 13.292], [8.702, 7.348, 6.54], [12.192, 11.74, 0.218], [1.311, 13.437, 1.244], [1.035, 9.879, 10.696], [11.728, 3.993, 6.401], [0.23, 9.264, 14.357], [2.912, 10.51, 7.037], [8.465, 10.928, 1.593], [4.482, 5.642, 7.274], [11.185, 3.76, 10.912], [0.684, 2.266, 2.697], [8.842, 3.112, 14.524], [3.154, 1.301, 9.394], [6.469, 6.412, 2.711], [15.062, 12.957, 12.135], [3.643, 14.96, 4.355], [6.123, 4.911, 9.848], [6.539, 14.879, 13.719], [6.053, 10.182, 5.325], [8.674, 14.846, 2.012], [6.551, 0.383, 7.156], [3.37, 8.866, 9.378], [13.365, 11.764, 8.128]], "Te": [[15.239, 4.73, 6.09], [0.383, 1.956, 8.939], [4.038, 7.328, 5.031], [14.51, 14.587, 14.369], [9.031, 1.343, 12.12], [6.858, 4.783, 13.052], [14.185, 10.5, 5.546], [1.197, 6.994, 1.474], [6.404, 8.32, 11.588], [11.457, 1.958, 8.482], [8.928, 5.544, 8.865], [10.428, 9.5, 15.239], [14.18, 14.042, 2.63], [14.124, 8.804, 8.977], [13.08, 5.39, 9.586], [2.052, 9.284, 2.923], [6.491, 2.174, 9.609], [4.338, 2.444, 13.226], [4.967, 13.111, 0.068], [8.829, 13.301, 14.486], [0.739, 7.414, 12.265], [10.488, 12.45, 2.886], [6.827, 1.522, 0.653], [4.008, 14.411, 7.68], [2.624, 14.646, 11.436], [10.034, 8.346, 10.62], [10.504, 10.657, 7.09], [5.636, 2.148, 4.988], [7.419, 5.166, 5.256], [3.121, 4.817, 10.842], [11.18, 1.305, 0.577], [13.246, 4.432, 2.523], [1.035, 3.957, 15.214], [9.477, 14.312, 8.834], [11.525, 2.517, 3.982], [3.194, 10.814, 13.023], [2.877, 0.666, 1.64], [11.325, 5.366, 13.615], [8.853, 5.652, 1.335], [14.066, 10.438, 1.918], [11.77, 7.139, 5.758], [9.04, 0.883, 4.713], [1.167, 0.828, 5.326], [12.998, 14.347, 6.641], [4.702, 4.137, 2.084], [8.308, 8.974, 3.804], [1.104, 12.291, 8.343], [6.085, 12.641, 10.99], [2.665, 12.309, 3.722], [13.35, 10.628, 12.962], [6.594, 8.914, 7.769], [12.943, 13.791, 10.546], [6.2, 13.319, 2.673], [13.061, 1.904, 12.144], [5.946, 8.425, 0.326], [7.08, 12.894, 5.742]]}}, "run_times": ["melt and quench on a learned NEP in LAMMPS, and an anneal on PET-MAD-S 1.6, 6 runs (100 atoms): 872 to 1,255 s each on 4 vCPUs (AMD EPYC, Intel Xeon).", "r²SCAN+rVV10 relaxation in VASP, 6 runs (100 atoms): 912 to 1,664 s each on 16 vCPUs (AMD EPYC, Intel Xeon).", "r²SCAN response to a field in VASP (100 atoms): 2,265 s on 16 vCPUs (Intel Xeon).", "r²SCAN+rVV10 force constants in VASP (100 atoms): 594 s on 16 vCPUs (Intel Xeon).", "r²SCAN+rVV10 elastic constants in VASP, 6 runs (100 atoms): 892 to 1,407 s each on 16 vCPUs (AMD EPYC, Intel Xeon).", "HSE06 levels in VASP, 4 runs (100 atoms): 155 to 217 s each on 16 vCPUs (AMD EPYC, Intel Xeon).", "r²SCAN optical spectrum in VASP, 4 runs (100 atoms): 414 to 1,736 s each on 16 vCPUs (AMD EPYC, Intel Xeon).", "r²SCAN response to a field in VASP, with no result, 3 runs: 61 to 6,497 s each on 16 vCPUs (AMD EPYC, Intel Xeon)."]}